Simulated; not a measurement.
{"formula": "La2Mg6Ag", "space_group": "C2/m", "property": "optical response and colour of a metal", "method": {"name": "r²SCAN", "program": "dft", "known_error": "In our tests on 21 metals, its reflectance near 633 nm missed the measured one by 4 percentage points in the median, but by 19 to 28 in copper, TiN and AuAl₂, and in an earlier test by 38 in VN."}, "notes": ["The spectrum is that of independent particles, without local fields or spin–orbit coupling. The free electrons' damping isn't calculated, but taken as 0.1 eV. The transitions between bands are smeared by 0.1 eV, and their lifetimes, which would smooth peaks and dips, are left out.", "A reflectance is a flat surface's at normal incidence, and the colour is that of its mirror reflection in daylight. They and ε are means over polarisations. The film is free-standing and has that mean ε, and the sunlight is AM1.5G. The sphere is far smaller than the wavelength, and a value for a range is a mean over photon energy.", "r²SCAN misplaces the f levels of La, so the transitions from or to them are unreliable.", "The lowest plasmon is taken as the first energy at which ε₁ rises through zero with an ε₂ under 2, or under 5 if that zero is sharp. The strongest peak of energy loss can lie far higher. Over 8 eV ε₁ often grazes zero, so the plasmon can be many eV wide, and another zero could have counted. Its energy hasn't been tested against measurement."], "structure": {"cell": {"a": 11.347, "b": 7.264, "c": 5.749, "beta": 99.22}, "sites": [["La", "4i", 0.3147, 0, 0.2062], ["Mg", "4i", 0.1433, 0, 0.6605], ["Mg", "8j", 0.0825, 0.2902, 0.2723], ["Ag", "2a", 0, 0, 0]], "relaxed_in": "r²SCAN", "starting_structure": "a calculated one from the Alexandria database"}, "values": {"unscreened_plasma_energy_of_free_electrons_eV": 2.87, "least_unscreened_plasma_energy_over_polarisations_eV": 2.49, "polarisation_of_plasmon_and_onset": "in the direction in which the crystal conducts best", "lowest_plasmon_eV": 10.71, "interband_onset_eV": null, "reflectance_percent": {"450 nm": 52, "550 nm": 63, "633 nm": 65, "650 nm": 64}, "permittivity_at_633_nm": {"ε1": -9.6, "ε2": 20}, "interband_ε2": {"0.5 eV": 68, "0.75 eV": 55, "1 eV": 37, "1.25 eV": 31, "1.5 eV": 27, "2 eV": 18, "3 eV": 9.5, "5 eV": 4.8}, "plasmonic_quality_−ε1/ε2_at_633_nm": 0.49, "colour_CIELAB": {"L*": 83, "a*": -2, "b*": 9, "C*": 9}, "sunlight_absorbed_by_an_opaque_piece_percent": 37, "daylight_through_a_10_nm_film_percent": 28, "width_of_hyperbolic_range_eV": 0.0, "absorption_of_a_small_sphere_in_water_um2_per_um3": {"400 to 700 nm": 22, "700 to 1350 nm": 4.9}, "mean_interband_ε2_from_800_to_2500_nm": 42}, "ground_state": {"method": "r²SCAN", "program": "dft", "energy_above_hull_meV_per_atom": 55, "magnetic_order": "none"}, "notes_on_the_results": {"notes": ["The free electrons' plasma energy is 2.87 eV (3.2 along b, 2.8 at 32° from a and 2.5 at 23° from c). The plasmon is given for light polarised in the direction in which the crystal conducts best. With the transitions between bands, the lowest plasmon lies at 10.71 eV, where that polarisation's ε₁ rises through zero and ε₂, with the free electrons' part, is 0.31.", "For light polarised in the direction in which the crystal conducts best, the ε₂ of the transitions between bands is already over 1 at 0.3 eV, the lowest energy that is looked at, so no onset is given. A clear window, in which it stays under 1 just above the plasmon, is looked for only where the plasmon lies under 5 eV.", "At 633 nm, depending on the polarisation, the reflectance runs from 63 to 67%, a contrast of 4 points.", "The absorption of a small sphere of it in water has no strong, clear peak between 0.5 and 5 eV, but rises to 113 μm² per μm³ by 5 eV. The sphere's plasmon needs ε₁ near −3.5 and a small ε₂.", "From 0.93 eV to 1.56 eV, ε₁ is negative for one polarisation and positive for another, and that is the widest of several such stretches. But to count as hyperbolic it has to be larger in size than ε₂ in both, and no such range is 0.05 eV wide. Within that stretch it comes nearest at 1.08 eV, where ε is −14 + 39i at 46° from a and 2.3 + 35i at 36° from c."]}, "run_times": {"this_property": ["r²SCAN single point with independent-particle optics (9 atoms, 288 k-points, 141 bands, k·p interpolation between the k-points): 54 s on 16 vCPUs (AMD EPYC)."]}}